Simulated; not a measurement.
{"formula": "Cu2TiSn", "space_group": "Pmmn", "property": "plasma frequency and Fermi velocity", "method": {"name": "r²SCAN", "program": "The DFT code and BoltzTraP2 26.3.1", "known_error": "In our tests on 28 metals, its plasma frequencies missed the measured ones by 13% in the median and were mostly too high, most of all in the magnets Fe and FeSn, at 1.7 and 2.6 times the measured."}, "notes": ["BoltzTraP2 interpolated the bands from 275 irreducible k-points. The sums over the Fermi surface are at 300 K, without spin–orbit coupling. The plasma frequency is Drude's, unscreened. All electrons are taken to have one mean free path λ, which isn't calculated. Correlations that make electrons heavier are left out."], "structure": {"origin_choice": 2, "cell": {"a": 4.198, "b": 5.538, "c": 5.397}, "sites": [["Cu", "4e", 0.25, 0.5219, 0.1663], ["Ti", "2a", 0.25, 0.25, 0.6175], ["Sn", "2b", 0.25, 0.75, 0.7376]], "relaxed_in": "r²SCAN", "starting_structure": "a calculated one from the Alexandria database"}, "values": {"plasma_frequency_eV": 3.69, "rms_fermi_velocity_1e5_m_per_s": 3.66, "resistivity_times_mean_free_path_1e-16_ohm_m2": 14.0, "lowest_plasma_frequency_eV": 2.79, "highest_plasma_frequency_eV": 4.17, "resistivity_times_mean_free_path_along_best_axis_1e-16_ohm_m2": 10.9, "resistivity_times_mean_free_path_along_worst_axis_1e-16_ohm_m2": 22.5}, "ground_state": {"method": "r²SCAN", "program": "dft", "energy_above_hull_meV_per_atom": 104, "magnetic_order": "none"}, "notes_on_the_results": {"notes": ["The plasma frequency is 4.17 eV along b, 3.97 along c and 2.79 along a, with a root mean square of 3.69. On their own k-mesh, these sums have 0.61 states per eV and atom at the Fermi level.", "The resistivity times λ is 10.9 × 10⁻¹⁶ Ω m² along b, 12.9 along c and 22.5 along a, with a harmonic mean of 14.0."]}, "run_times": {"this_property": ["r²SCAN single point with band energies (8 atoms, 350 k-points, bands at 112 k-points): 30 s on 4 vCPUs (Intel Xeon).", "r²SCAN single point with band energies, 2 runs (8 atoms, 350 k-points): 7 s (bands at 275 k-points) and 11 s (bands at 320 k-points) on 16 vCPUs (Intel Xeon).", "BoltzTraP2, band interpolation and Boltzmann transport, 2 runs (8 atoms, 6 bands): 3 s (112 irreducible k-points) and 3 s (275 irreducible k-points) on 4 vCPUs (AMD EPYC).", "Together these used 7.2 vCPU-minutes."]}}